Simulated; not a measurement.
{"material": "amorphous SiO₂/largely crystalline HfO₂ with an oxide layer of Tb, at 10.9×10¹⁴ cations/cm²", "family": "thinner and thicker dipole layers between amorphous silica and largely crystalline hafnia", "design": {"dopant": "Tb", "codopant": null, "share": 50, "cations": 12}, "added_cations_1e14_per_cm2": {"Tb": 10.88}, "method": "Learned potentials made this structure. NEP89 quenched the two films, and PET-MAD relaxed them, and then, with every mass set to 25 u, melted the middle of the stack at 5000 K, held it at 3200 K for 4.5 ps, cooled it to 1400 K in 9 ps and then to 100 K, and relaxed it. r²SCAN in our DFT code at 500 eV (PAW, Γ point, dipole correction) then relaxed it for up to 12 steps, towards 0.12 eV/Å. Atoms tagged 0 stayed where the potentials put them, and those tagged 2 moved as one body. The undoped stacks' and crystalline oxides' values were calculated beforehand in our DFT code, with the same PAW files. A threshold shift is the vacuum step of a blank, which is the same stack with a layer of HfO₂, less this stack's. The learned potential is poor for open 4f shells, so it melted Y in place of Tb, and only the DFT relaxation tells the two apart. There Tb is trivalent, with its 4f electrons held in the core, so their levels are left out of the gap. The blank's layer has as many cations as this one. What HSE06 adds to the blank is taken from a blank with eight. No cell was tested for whether bonds still join the silica to the hafnia.", "check_against_measurements": "At this dose the method failed its check. With La, Al and Y, mean shifts from the blank were 0.37 V off, where predicting no shift gives 0.29, though the three came out in the measured order. From the stack with no layer, which wasn't the check's zero, they were 0.20 V off. The measured values were interpolated or scaled from other doses, and the other elements and quantities are unchecked at this one. No measured shift was compared for Tb.", "limits": "There is no silicon channel, gate metal or fixed charge, and the layer was put at the interface by hand. The potentials have no explicit long-range electrostatics. PET-MAD's energies favour large dipoles more than r²SCAN's do, so it probably exaggerates differences between layers. The slab's free faces can set its gap. The melt's height is fixed by an assumed volume for each oxide, which the added thickness mostly repeats.", "note": "This is one small glass. Its step scatters from glass to glass by 0.6 to 1.2 V, depending on the layer, so only the mean of many is a prediction. A state's shares are as our DFT code divides it among the atoms, and another division would give other shares.", "caution": "Some of these results are doubtful; see the notes after them.", "zero_of_the_shifts": "The blank only adds HfO₂ to HfO₂, which should shift nothing, yet its vacuum step lies 0.41 ± 0.05 V from that of the stack with no layer, for an unknown cause. So the zero of these shifts is unsure by about that much, and those from the blank were mostly more negative than the measured ones.", "threshold_shift_of_all_cells_V": {"mean": -0.633, "standard_error": 0.089, "cells": 128, "mean_from_the_stack_with_no_layer": -0.223}, "r2SCAN": {"vacuum_step_hafnia_less_silica_eV": -1.441, "slab_gap_eV": 3.868, "highest_filled_state_shares": {"O": 0.95, "Si": 0.01, "Hf": 0.0, "Tb": 0.04}, "lowest_empty_state_shares": {"O": 0.4, "Si": 0.0, "Hf": 0.59, "Tb": 0.01}, "threshold_shift_V": 0.697, "largest_force_left_eV_per_angstrom": 0.141, "dopants": {"Tb": {"effective_coordination_number": 5.43, "oxygen_bond_angstrom": 2.301, "share_of_its_oxygens_on_Si": 0.3, "share_of_its_oxygens_on_Hf": 0.57}}, "Si_O_Si_bridges": 43, "oxygens_on_one_Si": 10, "O_O_bonds": 0}, "structure_from_the_learned_potentials": {"cell_angstrom": [10.5, 10.5, 31.0], "elements": "O O O Si O Si O Si O O O Si Si O Si O Si O O Si O O O Si Si O O O Si Si O Si O Si O Si O Si O Si O O Si O Si O O O O Si O O O O O O O O O O Si O Si O Si O O O O O Si O Hf Hf O Hf O O O O O O Hf O Hf Hf O Hf O Hf O O O O O Hf Hf Hf O O Hf O Hf O O O O Hf Hf O O O Hf O O O Hf O O Hf O O O Hf O O O O O O Hf O Hf O O O Hf O O Hf O O Hf O Tb Tb Tb O O O Tb Tb O O O O O O Tb Tb O Tb Tb O O O O O O O Tb O Tb Tb", "tags": "111010011010001111101001000000111001010101100100101101010011110010001110222112122122121111221112111212121121212122121122212221212111212212121221111111111111111111111111111111", "positions_angstrom": [[2.575, 5.879, 10.164], [2.467, 1.195, 14.94], [4.528, 0.602, 10.064], [3.048, 6.274, 8.702], [5.515, 5.53, 9.939], [3.704, 4.766, 6.237], [3.866, 1.414, 7.747], [3.604, 10.313, 11.111], [2.668, 9.209, 13.991], [5.513, 8.206, 5.622], [8.942, 6.444, 15.89], [8.765, 9.824, 6.555], [5.03, 0.634, 8.564], [2.208, 0.648, 5.798], [7.8, 2.998, 11.084], [8.452, 2.209, 15.181], [5.611, 7.009, 9.254], [9.623, 8.062, 12.41], [7.603, 9.757, 11.672], [8.962, 6.721, 6.746], [3.926, 6.816, 13.751], [8.94, 5.704, 8.026], [10.147, 10.12, 5.71], [2.87, 7.749, 14.664], [7.987, 1.631, 8.541], [7.657, 6.452, 5.775], [0.04, 3.918, 9.183], [5.44, 9.821, 7.673], [5.764, 9.775, 6.066], [8.961, 4.293, 8.822], [8.263, 4.379, 10.3], [6.295, 8.791, 11.643], [0.798, 1.364, 9.311], [3.611, 1.467, 6.147], [2.461, 5.691, 5.634], [5.572, 6.666, 13.57], [8.666, 0.412, 7.745], [9.329, 9.559, 11.844], [1.766, 6.825, 7.881], [0.909, 10.258, 9.439], [6.324, 6.992, 7.82], [6.169, 3.227, 11.116], [2.52, 4.626, 11.183], [6.371, 1.542, 8.614], [6.106, 6.777, 6.214], [10.141, 9.727, 10.363], [8.414, 3.063, 7.892], [5.112, 5.533, 5.811], [2.263, 9.839, 10.317], [1.471, 6.856, 6.272], [6.452, 7.894, 10.305], [6.122, 5.552, 12.521], [4.819, 0.511, 5.47], [1.454, 5.028, 12.279], [8.879, 8.308, 7.151], [3.976, 4.418, 11.849], [3.632, 4.993, 7.857], [3.628, 3.132, 5.824], [0.026, 2.659, 11.542], [9.677, 0.183, 12.954], [3.377, 0.196, 14.022], [6.295, 8.05, 13.12], [1.202, 9.896, 6.217], [1.726, 8.403, 5.737], [5.458, 4.662, 11.309], [1.096, 9.805, 7.821], [4.09, 7.516, 8.9], [7.354, 10.024, 5.738], [7.123, 9.47, 19.796], [2.255, 3.268, 10.349], [0.727, 2.767, 10.121], [10.402, 6.494, 6.004], [4.185, 9.371, 25.096], [9.442, 9.366, 25.108], [5.331, 0.618, 25.53], [2.871, 9.422, 21.305], [1.655, 4.17, 21.934], [0.405, 2.366, 23.711], [6.876, 7.706, 21.793], [5.657, 5.87, 23.711], [5.328, 4.121, 25.525], [2.107, 7.671, 21.889], [4.181, 5.868, 25.095], [8.187, 2.366, 23.525], [8.279, 9.317, 21.387], [1.522, 0.618, 23.993], [4.246, 1.212, 21.043], [0.096, 7.742, 19.455], [6.698, 4.73, 17.11], [8.16, 5.65, 21.379], [0.408, 9.368, 23.713], [8.183, 5.87, 23.524], [1.521, 6.216, 19.788], [9.339, 7.354, 21.041], [1.168, 2.357, 19.933], [1.517, 7.617, 23.989], [2.423, 2.367, 16.613], [2.574, 2.454, 21.359], [1.673, 9.108, 19.618], [2.891, 0.623, 25.468], [7.884, 6.298, 17.645], [0.084, 7.613, 25.523], [2.76, 5.756, 21.265], [5.327, 7.619, 25.526], [4.314, 9.154, 19.879], [7.067, 0.608, 21.883], [8.146, 0.619, 25.486], [5.914, 7.832, 19.885], [4.182, 2.368, 25.098], [1.765, 0.524, 21.797], [2.93, 5.865, 23.506], [7.068, 5.97, 19.674], [1.519, 4.116, 23.99], [2.936, 9.379, 23.508], [3.863, 5.516, 17.678], [5.662, 9.371, 23.716], [6.028, 2.24, 21.368], [6.161, 2.431, 19.464], [2.888, 4.12, 25.464], [9.439, 2.364, 25.107], [0.402, 5.865, 23.707], [6.733, 4.116, 21.875], [8.142, 7.619, 25.481], [6.773, 4.119, 24.007], [0.084, 4.115, 25.525], [6.125, 7.597, 17.879], [2.935, 2.366, 23.507], [4.34, 6.511, 20.193], [2.888, 7.62, 25.458], [9.822, 9.782, 20.197], [0.673, 0.454, 19.031], [9.462, 5.065, 18.105], [9.437, 5.864, 25.107], [8.994, 7.989, 18.213], [8.141, 4.118, 25.481], [8.191, 9.376, 23.525], [10.089, 3.424, 19.152], [0.089, 0.615, 25.528], [0.769, 3.219, 17.407], [6.777, 0.62, 24.01], [4.715, 9.224, 11.622], [5.662, 2.368, 23.717], [6.772, 7.619, 24.008], [9.393, 4.313, 20.798], [4.645, 0.934, 18.66], [4.585, 4.629, 15.805], [3.059, 7.374, 18.204], [8.312, 1.761, 10.146], [9.991, 4.504, 14.414], [3.271, 0.684, 12.448], [9.994, 8.456, 16.076], [10.114, 2.237, 13.54], [3.614, 7.995, 16.095], [9.33, 1.638, 18.881], [2.478, 0.845, 18.102], [5.921, 3.299, 14.641], [10.417, 10.178, 17.394], [8.0, 9.359, 15.954], [5.258, 4.522, 18.982], [0.584, 5.204, 16.344], [4.937, 0.058, 14.517], [7.817, 4.32, 15.11], [8.145, 10.362, 17.971], [3.918, 3.885, 20.735], [1.363, 7.072, 14.74], [2.457, 4.114, 15.591], [6.087, 6.316, 15.047], [4.22, 2.804, 17.359], [8.094, 2.784, 12.655], [5.993, 10.497, 17.364], [6.801, 1.481, 14.095], [0.944, 7.273, 17.489], [0.024, 6.218, 13.102], [5.882, 8.873, 15.951]]}, "structure_after_r2SCAN": {"cell_angstrom": [10.5, 10.5, 31.0], "elements": "O O O Si O Si O Si O O O Si Si O Si O Si O O Si O O O Si Si O O O Si Si O Si O Si O Si O Si O Si O O Si O Si O O O O Si O O O O O O O O O O Si O Si O Si O O O O O Si O Hf Hf O Hf O O O O O O Hf O Hf Hf O Hf O Hf O O O O O Hf Hf Hf O O Hf O Hf O O O O Hf Hf O O O Hf O O O Hf O O Hf O O O Hf O O O O O O Hf O Hf O O O Hf O O Hf O O Hf O Tb Tb Tb O O O Tb Tb O O O O O O Tb Tb O Tb Tb O O O O O O O Tb O Tb Tb", "tags": "111010011010001111101001000000111001010101100100101101010011110010001110222112122122121111221112111212121121212122121122212221212111212212121221111111111111111111111111111111", "positions_angstrom": [[2.626, 5.872, 10.176], [2.118, 0.984, 14.614], [4.516, 0.592, 10.048], [3.048, 6.274, 8.702], [5.519, 5.45, 9.853], [3.704, 4.766, 6.237], [3.866, 1.414, 7.747], [3.553, 10.244, 10.996], [2.41, 9.067, 13.608], [5.513, 8.206, 5.622], [8.836, 6.367, 15.27], [8.765, 9.824, 6.555], [5.03, 0.634, 8.564], [2.208, 0.648, 5.798], [7.892, 2.952, 11.125], [8.798, 1.78, 15.136], [5.599, 6.96, 9.237], [9.556, 8.018, 12.391], [7.537, 9.743, 11.674], [8.962, 6.721, 6.746], [3.833, 6.773, 13.292], [8.94, 5.704, 8.026], [10.147, 10.12, 5.71], [2.733, 7.601, 14.231], [7.987, 1.631, 8.541], [7.657, 6.452, 5.775], [0.04, 3.918, 9.183], [5.44, 9.821, 7.673], [5.764, 9.775, 6.066], [8.961, 4.293, 8.822], [8.341, 4.366, 10.348], [6.237, 8.752, 11.58], [0.789, 1.336, 9.222], [3.611, 1.467, 6.147], [2.461, 5.691, 5.634], [5.467, 6.575, 13.365], [8.666, 0.412, 7.745], [9.286, 9.498, 11.791], [1.766, 6.825, 7.881], [0.881, 10.238, 9.401], [6.324, 6.992, 7.82], [6.264, 3.148, 11.072], [2.554, 4.554, 11.107], [6.371, 1.542, 8.614], [6.106, 6.777, 6.214], [10.108, 9.707, 10.34], [8.414, 3.063, 7.892], [5.112, 5.533, 5.811], [2.236, 9.745, 10.203], [1.471, 6.856, 6.272], [6.468, 7.827, 10.284], [6.131, 5.465, 12.395], [4.819, 0.511, 5.47], [1.438, 4.885, 12.171], [8.879, 8.308, 7.151], [4.01, 4.267, 11.764], [3.632, 4.993, 7.857], [3.628, 3.132, 5.824], [0.172, 2.507, 11.483], [9.562, 0.111, 12.931], [3.172, 0.024, 13.782], [6.236, 7.983, 13.034], [1.202, 9.896, 6.217], [1.726, 8.403, 5.737], [5.485, 4.544, 11.204], [1.096, 9.805, 7.821], [4.09, 7.516, 8.9], [7.354, 10.024, 5.738], [7.032, 9.286, 19.294], [2.305, 3.254, 10.176], [0.777, 2.731, 10.037], [10.402, 6.494, 6.004], [4.23, 9.219, 24.59], [9.487, 9.214, 24.602], [5.377, 0.466, 25.024], [2.896, 9.339, 20.795], [1.724, 4.018, 21.416], [0.451, 2.214, 23.206], [6.87, 7.535, 21.296], [5.703, 5.718, 23.205], [5.373, 3.969, 25.019], [2.195, 7.53, 21.405], [4.226, 5.716, 24.59], [8.233, 2.214, 23.019], [8.203, 9.195, 20.869], [1.568, 0.466, 23.488], [4.17, 0.833, 20.586], [0.031, 7.674, 18.88], [6.638, 4.496, 16.69], [8.152, 5.529, 20.855], [0.454, 9.216, 23.207], [8.228, 5.718, 23.018], [1.487, 6.132, 19.318], [9.307, 7.24, 20.475], [1.124, 2.206, 19.476], [1.563, 7.465, 23.484], [2.446, 2.176, 16.261], [2.555, 2.251, 20.869], [1.597, 9.003, 19.208], [2.937, 0.471, 24.963], [7.808, 6.149, 17.026], [0.13, 7.46, 25.017], [2.73, 5.664, 20.786], [5.373, 7.466, 25.021], [4.241, 8.853, 19.31], [7.012, 0.464, 21.389], [8.191, 0.466, 24.981], [5.899, 7.613, 19.381], [4.228, 2.216, 24.592], [1.705, 0.373, 21.332], [2.976, 5.712, 23.001], [7.086, 5.81, 19.138], [1.564, 3.964, 23.485], [2.982, 9.227, 23.002], [3.737, 5.251, 17.163], [5.708, 9.219, 23.21], [5.904, 2.123, 20.882], [6.176, 2.185, 19.001], [2.933, 3.967, 24.958], [9.485, 2.212, 24.602], [0.448, 5.713, 23.202], [6.782, 3.947, 21.366], [8.188, 7.467, 24.975], [6.818, 3.967, 23.501], [0.13, 3.963, 25.02], [6.04, 7.394, 17.391], [2.98, 2.214, 23.001], [4.347, 6.21, 19.7], [2.934, 7.468, 24.953], [9.694, 9.667, 19.618], [0.638, 0.315, 18.554], [9.344, 4.766, 17.367], [9.482, 5.712, 24.601], [8.888, 7.84, 17.617], [8.187, 3.965, 24.975], [8.237, 9.224, 23.02], [10.054, 3.286, 18.628], [0.134, 0.463, 25.022], [0.911, 3.126, 17.061], [6.822, 0.467, 23.505], [4.664, 9.162, 11.519], [5.707, 2.216, 23.211], [6.818, 7.467, 23.502], [9.45, 4.287, 20.229], [4.67, 0.676, 18.232], [4.714, 4.207, 15.318], [3.048, 7.167, 17.752], [8.363, 1.738, 10.132], [10.123, 4.224, 14.228], [3.12, 0.642, 12.266], [9.896, 8.344, 15.433], [10.525, 2.057, 13.515], [3.464, 7.866, 15.657], [9.313, 1.517, 18.354], [2.477, 0.639, 17.696], [6.167, 2.738, 14.466], [10.418, 9.958, 16.936], [7.903, 9.402, 15.296], [5.233, 4.313, 18.486], [0.78, 5.07, 15.94], [4.68, -0.152, 14.322], [8.004, 3.76, 14.969], [8.149, 10.228, 17.493], [4.096, 3.478, 20.354], [1.266, 6.855, 14.308], [2.538, 3.784, 15.063], [5.83, 6.24, 14.872], [4.253, 2.579, 16.975], [8.286, 2.73, 12.662], [6.011, 10.305, 16.9], [7.303, 0.847, 13.942], [0.881, 7.137, 17.02], [-0.22, 5.94, 12.821], [5.741, 8.687, 15.507]]}, "notes_on_the_results": {"known_limit": "Where our DFT code holds a lanthanide's 4f shell in the core, it uses pslibrary's PAW files with an added f projector. That projector was set by agreement with VASP, so a repeat in VASP isn't wholly independent. "}, "run_times": ["melt and quench of 2 cells with the learned potential PET-MAD, 64 runs (174 atoms): 2,714 to 5,619 s each on 4 vCPUs (AMD EPYC, Intel Xeon).", "r²SCAN relaxation in our DFT code, 128 runs (174 atoms): 144 to 793 s each on 16 vCPUs (AMD EPYC, Intel Xeon).", "HSE06 single point in our DFT code, 4 runs (174 atoms): 538 to 1,112 s each on 16 vCPUs (AMD EPYC, Intel Xeon)."]}